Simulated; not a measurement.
{"formula": "Rb2MgHgF6", "space_group": "Fm-3m", "property": "band gap under pressure", "method": {"name": "r²SCAN, from cells of slightly less and more volume with the shape and atoms relaxed, at 0 K", "program": "dft", "known_error": "In our tests of r²SCAN on nine mostly stiff crystals without moments, the gap's dE/d ln V was on average 1.0 eV from the measured one and its dE/dP 7 meV per GPa, though a soft crystal's error per GPa can be many times that."}, "notes": ["The slopes leave out spin–orbit coupling, which can change them.", "The remaining notes are on the crystal's structure and ground state.", "The gap of a halide in r²SCAN is typically 25 to 35% too narrow, by our tests.", "With spin–orbit coupling a gap in r²SCAN is usually too narrow, so it needn't be nearer the real one than the gap without."], "structure": {"cell": {"a": 8.562}, "sites": [["Rb", "8c", 0.25, 0.25, 0.25], ["Mg", "4a", 0, 0, 0], ["Hg", "4b", 0.5, 0.5, 0.5], ["F", "24e", 0.2323, 0, 0]], "relaxed_in": "r²SCAN", "starting_structure": "a calculated one from the Alexandria database"}, "values": {"gap_slope_with_pressure_meV_per_GPa": 40.7, "gap_slope_with_log_volume_eV": -2.77, "least_direct_gap_slope_with_log_volume_eV": -2.77, "hydrostatic_bulk_modulus_GPa": 68.0}, "ground_state": {"method": "r²SCAN", "program": "dft", "energy_above_hull_meV_per_atom": 0, "band_gap_eV": 3.78, "band_gap_with_spin_orbit_eV": 3.67, "magnetic_order": "none"}, "notes_on_the_results": {"notes": ["With 2% less and more volume (steps of 0.02 in ln V), and the shape and atoms relaxed, the pressure changes by +1.42 and −1.30 GPa, which is a bulk modulus of 68.0 GPa.", "The r²SCAN gap changes by +55 meV when squeezed and by −56 meV when stretched, so dE/d ln V is −2.77 eV and dE/dP is 40.7 meV per GPa.", "The gap stays direct, so the least direct gap has nearly the same slope."]}, "run_times": {"this_property": ["r²SCAN relaxation in a fixed cell, 3 runs (10 atoms, 6×6×6 k-mesh): from 9 s (1 step) to 14 s (3 steps) on 4 vCPUs (Intel Xeon), summing to 36 s.", "r²SCAN single point with band energies, 3 runs (10 atoms, 4×4×4 k-mesh, bands at 22 k-points): 10 s each on 4 vCPUs (Intel Xeon), summing to 30 s.", "Together these used 4.4 vCPU-minutes."]}}